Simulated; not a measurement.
{"material": "amorphous Hf₀.₈Ti₀.₂O₂ on GaN", "family": "amorphous insulators on GaN and silicon carbide", "design": {"channel": "GaN", "host": "Hf", "guest": "Ti", "share": 0.2, "nitrogen": 0}, "what": "one periodic stack of amorphous Hf₀.₈Ti₀.₂O₂ and GaN(0001), with two interfaces", "formula": "Ga120Hf28Ti7H18N120O79", "method": "Quenched from the melt with the learned potential PET-MAD, and partly relaxed in r²SCAN with the channel's inner planes held. The barriers use this stack's line-up, HSE06 edges for the channel, and dielectric-dependent PBE0 edges for the vibrating glass. The channel is two mirrored halves, whose backs are capped with hydrogen and face each other across a gap.", "check_against_measurements": {"summary": "Barriers for holes were compared with 18 photoemission values from three groups, mostly of simple oxides on GaN. A change of insulator within one group's values was 0.63 eV off, against 1.03 eV for predicting no change, but among the metal oxides alone it was hardly better than predicting no change. Barriers for electrons failed the same check (1.6 eV off, no better than no change), and oxynitrides, the interface's own dipole and the other properties are unchecked.", "properties": {"barrier for holes": {"bar": "missed, with an error in a change of 0.63 eV, where 0.5 was allowed and predicting no change gives 1.03", "least_change_taken_as_resolved": "0.65 eV"}}, "failed": {"barrier for electrons": "an error in a change of 1.63 eV, against a bar of 0.50 and 1.60 for predicting no change"}}, "known_limit": "Against 12 measured cases on GaN and SiC, ten of this method's conduction edges were within about 0.8 eV, as often high as low. MgO's was about 3 eV too low, and that of an oxide of Al and Ti 1.5 eV too high. So a change in the barrier for electrons between insulators was no better than predicting none.", "caveats": ["By our own rule, a cell is partly crystallised if its cations' strongest Bragg peak is over half a perfect crystal's. Glassy ones have 0.15 to 0.4 of it, and some lie between.", "The hybrid's gaps of these glasses can miss those of real films by about 2 eV either way. Silica's is 9.9 eV against a measured 8.9 (Afanas'ev and Stesmans, 2000), and MgO's barriers on GaN are 2.3 eV for holes and 0.1 for electrons, against a measured 1.2 and 2.8 (Supardan and colleagues, 2019)."], "against_photoemission": "This very pair wasn't compared. In the check's HfO₂ on GaN, the barrier for holes is 0.31 eV above the median of 2 series of measurements (whose values span 1.3 eV). This design may miss by another amount.", "quench_ps": 13.8, "partly_crystallised": false, "strongest_bragg_peak_of_the_cations": 0.477, "barriers_ev": {"electrons": 1.075, "holes": 1.365}, "r2scan_gap_at_one_k_point_ev": 2.123, "largest_force_left_ev_angstrom": 0.077, "structure_from_learned_potential": {"lattice_angstrom": [[9.567, 5.524, 0.0], [-9.567, 5.524, 0.0], [0.0, 0.0, 44.167]], "sites_fractional": [["Ga", 0.0019, 0.5051, 0.6363], ["Ga", 0.1712, 0.8375, 0.6365], ["Ga", 0.9983, 0.0002, 0.6347], ["Ga", 0.1667, 0.3391, 0.6327], ["Ga", 0.3335, 0.6699, 0.6381], ["Ga", 0.3331, 0.1707, 0.6334], ["Ga", 0.5004, 0.5017, 0.6352], ["Ga", 0.6665, 0.8359, 0.6361], ["Ga", 0.5036, 0.0037, 0.6367], ["Ga", 0.6694, 0.3363, 0.6324], ["Ga", 0.8338, 0.6692, 0.6364], ["Ga", 0.8345, 0.1705, 0.6338], ["N", 0.1708, 0.6712, 0.6212], ["N", 0.3372, 0.0029, 0.6208], ["N", 0.1638, 0.1686, 0.6203], ["N", 0.336, 0.5064, 0.621], ["N", 0.4998, 0.8352, 0.6224], ["N", 0.5013, 0.3371, 0.6198], ["N", 0.6663, 0.6697, 0.6212], ["N", 0.8311, 0.0007, 0.6204], ["N", 0.6664, 0.1667, 0.6201], ["N", 0.8367, 0.5061, 0.6205], ["N", 0.003, 0.8355, 0.6217], ["N", 0.9993, 0.3384, 0.6199], ["Ga", 0.1677, 0.6674, 0.5772], ["Ga", 0.3339, 0.9996, 0.5768], ["Ga", 0.166, 0.1665, 0.5762], ["Ga", 0.3344, 0.5019, 0.5767], ["Ga", 0.4996, 0.8332, 0.5774], ["Ga", 0.5001, 0.3341, 0.576], ["Ga", 0.6668, 0.6671, 0.5769], ["Ga", 0.8327, 0.9997, 0.5764], ["Ga", 0.666, 0.1658, 0.5761], ["Ga", 0.8348, 0.5016, 0.5765], ["Ga", 0.0008, 0.8332, 0.5771], ["Ga", 0.9996, 0.3345, 0.5761], ["N", 0.0, 0.5, 0.562], ["N", 0.1667, 0.8333, 0.562], ["N", 0.0, 0.0, 0.562], ["N", 0.1667, 0.3333, 0.562], ["N", 0.3333, 0.6667, 0.562], ["N", 0.3333, 0.1667, 0.562], ["N", 0.5, 0.5, 0.562], ["N", 0.6667, 0.8333, 0.562], ["N", 0.5, 0.0, 0.562], ["N", 0.6667, 0.3333, 0.562], ["N", 0.8333, 0.6667, 0.562], ["N", 0.8333, 0.1667, 0.562], ["Ga", 0.0, 0.5, 0.5177], ["Ga", 0.1667, 0.8333, 0.5177], ["Ga", 0.0, 0.0, 0.5177], ["Ga", 0.1667, 0.3333, 0.5177], ["Ga", 0.3333, 0.6667, 0.5177], ["Ga", 0.3333, 0.1667, 0.5177], ["Ga", 0.5, 0.5, 0.5177], ["Ga", 0.6667, 0.8333, 0.5177], ["Ga", 0.5, 0.0, 0.5177], ["Ga", 0.6667, 0.3333, 0.5177], ["Ga", 0.8333, 0.6667, 0.5177], ["Ga", 0.8333, 0.1667, 0.5177], ["N", 0.1667, 0.6667, 0.5032], ["N", 0.3333, 1.0, 0.5032], ["N", 0.1667, 0.1667, 0.5032], ["N", 0.3333, 0.5, 0.5032], ["N", 0.5, 0.8333, 0.5032], ["N", 0.5, 0.3333, 0.5032], ["N", 0.6667, 0.6667, 0.5032], ["N", 0.8333, 1.0, 0.5032], ["N", 0.6667, 0.1667, 0.5032], ["N", 0.8333, 0.5, 0.5032], ["N", 0.0, 0.8333, 0.5032], ["N", 1.0, 0.3333, 0.5032], ["Ga", 0.1667, 0.6667, 0.4589], ["Ga", 0.3333, 1.0, 0.4589], ["Ga", 0.1667, 0.1667, 0.4589], ["Ga", 0.3333, 0.5, 0.4589], ["Ga", 0.5, 0.8333, 0.4589], ["Ga", 0.5, 0.3333, 0.4589], ["Ga", 0.6667, 0.6667, 0.4589], ["Ga", 0.8333, 1.0, 0.4589], ["Ga", 0.6667, 0.1667, 0.4589], ["Ga", 0.8333, 0.5, 0.4589], ["Ga", 0.0, 0.8333, 0.4589], ["Ga", 1.0, 0.3333, 0.4589], ["N", 0.0, 0.5, 0.4444], ["N", 0.1667, 0.8333, 0.4444], ["N", 0.0, 0.0, 0.4444], ["N", 0.1667, 0.3333, 0.4444], ["N", 0.3333, 0.6667, 0.4444], ["N", 0.3333, 0.1667, 0.4444], ["N", 0.5, 0.5, 0.4444], ["N", 0.6667, 0.8333, 0.4444], ["N", 0.5, 0.0, 0.4444], ["N", 0.6667, 0.3333, 0.4444], ["N", 0.8333, 0.6667, 0.4444], ["N", 0.8333, 0.1667, 0.4444], ["Ga", 0.0, 0.5, 0.4], ["Ga", 0.1667, 0.8333, 0.4], ["Ga", 0.0, 0.0, 0.4], ["Ga", 0.1667, 0.3333, 0.4], ["Ga", 0.3333, 0.6667, 0.4], ["Ga", 0.3333, 0.1667, 0.4], ["Ga", 0.5, 0.5, 0.4], ["Ga", 0.6667, 0.8333, 0.4], ["Ga", 0.5, 0.0, 0.4], ["Ga", 0.6667, 0.3333, 0.4], ["Ga", 0.8333, 0.6667, 0.4], ["Ga", 0.8333, 0.1667, 0.4], ["N", 0.1667, 0.6667, 0.3856], ["N", 0.3333, 1.0, 0.3856], ["N", 0.1667, 0.1667, 0.3856], ["N", 0.3333, 0.5, 0.3856], ["N", 0.5, 0.8333, 0.3856], ["N", 0.5, 0.3333, 0.3856], ["N", 0.6667, 0.6667, 0.3856], ["N", 0.8333, 1.0, 0.3856], ["N", 0.6667, 0.1667, 0.3856], ["N", 0.8333, 0.5, 0.3856], ["N", 0.0, 0.8333, 0.3856], ["N", 1.0, 0.3333, 0.3856], ["H", 0.3333, 1.0, 0.3625], ["H", 0.1667, 0.1667, 0.3625], ["H", 0.3333, 0.5, 0.3625], ["H", 0.5, 0.8333, 0.3625], ["H", 0.6667, 0.6667, 0.3625], ["H", 0.6667, 0.1667, 0.3625], ["H", 0.8333, 0.5, 0.3625], ["H", 0.0, 0.8333, 0.3625], ["H", 1.0, 0.3333, 0.3625], ["Ga", 0.9979, 0.4985, 0.9988], ["Ga", 0.1626, 0.8309, 0.002], ["Ga", 0.0009, 0.9995, 0.0002], ["Ga", 0.1679, 0.3317, 0.9984], ["Ga", 0.3347, 0.6651, 0.0], ["Ga", 0.3305, 0.1631, 0.9994], ["Ga", 0.5017, 0.4996, 0.9997], ["Ga", 0.6683, 0.8324, 0.0027], ["Ga", 0.4945, 0.9971, 0.9993], ["Ga", 0.6656, 0.3312, 0.0011], ["Ga", 0.8363, 0.665, 0.0034], ["Ga", 0.8324, 0.1659, 0.9991], ["N", 0.1654, 0.6635, 0.0138], ["N", 0.3308, 0.9987, 0.0145], ["N", 0.1684, 0.1663, 0.0148], ["N", 0.3349, 0.4985, 0.0139], ["N", 0.5002, 0.8346, 0.0149], ["N", 0.4969, 0.3302, 0.0139], ["N", 0.6672, 0.6641, 0.0155], ["N", 0.8346, 0.0015, 0.0145], ["N", 0.6622, 0.1622, 0.0142], ["N", 0.8325, 0.4959, 0.0155], ["N", 0.999, 0.8336, 0.0162], ["N", 0.0014, 0.3339, 0.0134], ["Ga", 0.1664, 0.6656, 0.0585], ["Ga", 0.3337, 0.0005, 0.0588], ["Ga", 0.1673, 0.1671, 0.0586], ["Ga", 0.3334, 0.4993, 0.0582], ["Ga", 0.4997, 0.8338, 0.0589], ["Ga", 0.4992, 0.3327, 0.0585], ["Ga", 0.6663, 0.6659, 0.0594], ["Ga", 0.8342, 0.0011, 0.0587], ["Ga", 0.6661, 0.1655, 0.0584], ["Ga", 0.8336, 0.499, 0.0593], ["Ga", 0.0002, 0.8342, 0.0596], ["Ga", 0.0007, 0.3336, 0.0579], ["N", 0.0, 0.5, 0.0733], ["N", 0.1667, 0.8333, 0.0733], ["N", 0.0, 0.0, 0.0733], ["N", 0.1667, 0.3333, 0.0733], ["N", 0.3333, 0.6667, 0.0733], ["N", 0.3333, 0.1667, 0.0733], ["N", 0.5, 0.5, 0.0733], ["N", 0.6667, 0.8333, 0.0733], ["N", 0.5, 0.0, 0.0733], ["N", 0.6667, 0.3333, 0.0733], ["N", 0.8333, 0.6667, 0.0733], ["N", 0.8333, 0.1667, 0.0733], ["Ga", 0.0, 0.5, 0.1176], ["Ga", 0.1667, 0.8333, 0.1176], ["Ga", 0.0, 0.0, 0.1176], ["Ga", 0.1667, 0.3333, 0.1176], ["Ga", 0.3333, 0.6667, 0.1176], ["Ga", 0.3333, 0.1667, 0.1176], ["Ga", 0.5, 0.5, 0.1176], ["Ga", 0.6667, 0.8333, 0.1176], ["Ga", 0.5, 0.0, 0.1176], ["Ga", 0.6667, 0.3333, 0.1176], ["Ga", 0.8333, 0.6667, 0.1176], ["Ga", 0.8333, 0.1667, 0.1176], ["N", 0.1667, 0.6667, 0.1321], ["N", 0.3333, 1.0, 0.1321], ["N", 0.1667, 0.1667, 0.1321], ["N", 0.3333, 0.5, 0.1321], ["N", 0.5, 0.8333, 0.1321], ["N", 0.5, 0.3333, 0.1321], ["N", 0.6667, 0.6667, 0.1321], ["N", 0.8333, 1.0, 0.1321], ["N", 0.6667, 0.1667, 0.1321], ["N", 0.8333, 0.5, 0.1321], ["N", 0.0, 0.8333, 0.1321], ["N", 1.0, 0.3333, 0.1321], ["Ga", 0.1667, 0.6667, 0.1764], ["Ga", 0.3333, 1.0, 0.1764], ["Ga", 0.1667, 0.1667, 0.1764], ["Ga", 0.3333, 0.5, 0.1764], ["Ga", 0.5, 0.8333, 0.1764], ["Ga", 0.5, 0.3333, 0.1764], ["Ga", 0.6667, 0.6667, 0.1764], ["Ga", 0.8333, 1.0, 0.1764], ["Ga", 0.6667, 0.1667, 0.1764], ["Ga", 0.8333, 0.5, 0.1764], ["Ga", 0.0, 0.8333, 0.1764], ["Ga", 1.0, 0.3333, 0.1764], ["N", 0.0, 0.5, 0.1909], ["N", 0.1667, 0.8333, 0.1909], ["N", 0.0, 0.0, 0.1909], ["N", 0.1667, 0.3333, 0.1909], ["N", 0.3333, 0.6667, 0.1909], ["N", 0.3333, 0.1667, 0.1909], ["N", 0.5, 0.5, 0.1909], ["N", 0.6667, 0.8333, 0.1909], ["N", 0.5, 0.0, 0.1909], ["N", 0.6667, 0.3333, 0.1909], ["N", 0.8333, 0.6667, 0.1909], ["N", 0.8333, 0.1667, 0.1909], ["Ga", 0.0, 0.5, 0.2352], ["Ga", 0.1667, 0.8333, 0.2352], ["Ga", 0.0, 0.0, 0.2352], ["Ga", 0.1667, 0.3333, 0.2352], ["Ga", 0.3333, 0.6667, 0.2352], ["Ga", 0.3333, 0.1667, 0.2352], ["Ga", 0.5, 0.5, 0.2352], ["Ga", 0.6667, 0.8333, 0.2352], ["Ga", 0.5, 0.0, 0.2352], ["Ga", 0.6667, 0.3333, 0.2352], ["Ga", 0.8333, 0.6667, 0.2352], ["Ga", 0.8333, 0.1667, 0.2352], ["N", 0.1667, 0.6667, 0.2497], ["N", 0.3333, 1.0, 0.2497], ["N", 0.1667, 0.1667, 0.2497], ["N", 0.3333, 0.5, 0.2497], ["N", 0.5, 0.8333, 0.2497], ["N", 0.5, 0.3333, 0.2497], ["N", 0.6667, 0.6667, 0.2497], ["N", 0.8333, 1.0, 0.2497], ["N", 0.6667, 0.1667, 0.2497], ["N", 0.8333, 0.5, 0.2497], ["N", 0.0, 0.8333, 0.2497], ["N", 1.0, 0.3333, 0.2497], ["H", 0.3333, 1.0, 0.2728], ["H", 0.1667, 0.1667, 0.2728], ["H", 0.3333, 0.5, 0.2728], ["H", 0.5, 0.8333, 0.2728], ["H", 0.6667, 0.6667, 0.2728], ["H", 0.6667, 0.1667, 0.2728], ["H", 0.8333, 0.5, 0.2728], ["H", 0.0, 0.8333, 0.2728], ["H", 1.0, 0.3333, 0.2728], ["O", 0.5172, 0.0082, 0.6802], ["O", 0.3938, 0.9768, 0.8993], ["O", 0.9352, 0.0125, 0.7294], ["O", 0.3401, 0.6709, 0.6816], ["O", 0.107, 0.8382, 0.7924], ["Hf", 0.017, 0.1819, 0.6997], ["O", 0.8553, 0.6733, 0.9614], ["O", 0.6908, 0.8425, 0.7403], ["O", 0.1887, 0.0188, 0.9063], ["O", 0.8747, 0.7142, 0.9063], ["O", 0.2606, 0.0684, 0.738], ["O", 0.6505, 0.0384, 0.7329], ["O", 0.1923, 0.3022, 0.7809], ["O", 0.4544, 0.9485, 0.7866], ["O", 0.1529, 0.6261, 0.8592], ["O", 0.3557, 0.1494, 0.7884], ["Ti", 0.5687, 0.7949, 0.8708], ["Hf", 0.5222, 0.8447, 0.7123], ["Ti", 0.281, 0.9583, 0.9334], ["O", 0.5327, 0.2144, 0.7188], ["O", 0.3633, 0.6777, 0.9594], ["O", 0.2139, 0.4288, 0.8805], ["O", 0.1631, 0.7631, 0.9113], ["Hf", 0.7835, 0.5474, 0.8717], ["O", 0.589, 0.4366, 0.8483], ["Hf", 0.2847, 0.9479, 0.7701], ["O", 0.8987, 0.269, 0.8968], ["O", 0.1938, 0.8694, 0.8511], ["Hf", 0.0395, 0.4101, 0.8663], ["O", 0.9803, 0.5274, 0.7866], ["Hf", 0.5574, 0.1074, 0.8713], ["O", 0.9105, 0.9972, 0.7874], ["O", 0.7097, 0.6102, 0.7307], ["O", 0.6274, 0.5096, 0.9047], ["O", 0.8937, 0.4699, 0.8451], ["O", 0.2033, 0.8501, 0.6784], ["O", 0.4466, 0.4079, 0.7325], ["Hf", 0.6103, 0.4243, 0.7047], ["O", 0.3373, 0.1516, 0.9545], ["O", 0.9013, 0.2222, 0.7299], ["O", 0.1467, 0.8319, 0.9601], ["Ti", 0.8186, 0.0494, 0.7533], ["O", 0.6628, 0.84, 0.68], ["Hf", 0.2055, 0.056, 0.8604], ["Ti", 0.9852, 0.6656, 0.9316], ["O", 0.8457, 0.1844, 0.6755], ["O", 0.63, 0.7669, 0.9073], ["O", 0.4687, 0.8797, 0.8489], ["O", 0.7815, 0.4118, 0.7271], ["Ti", 0.8498, 0.0772, 0.8793], ["O", 0.0764, 0.3958, 0.8189], ["O", 0.6619, 0.3299, 0.959], ["Hf", 0.1521, 0.6723, 0.7055], ["Ti", 0.3176, 0.264, 0.7585], ["Hf", 0.8401, 0.3292, 0.8086], ["O", 0.921, 0.1953, 0.8462], ["O", 0.8714, 0.1903, 0.7865], ["Ti", 0.2769, 0.7881, 0.8788], ["O", 0.1789, 0.3152, 0.9578], ["O", 0.326, 0.1622, 0.6743], ["O", 0.4831, 0.4187, 0.7864], ["Hf", 0.3765, 0.4174, 0.8662], ["O", 0.969, 0.5038, 0.9566], ["O", 0.6631, 0.015, 0.8921], ["O", 0.9676, 0.9961, 0.6763], ["O", 0.3871, 0.6001, 0.7845], ["O", 0.1638, 0.3519, 0.6744], ["O", 0.661, 0.2104, 0.8333], ["O", 0.7805, 0.6747, 0.7848], ["O", 0.7089, 0.3763, 0.7877], ["Hf", 0.8333, 0.8349, 0.8161], ["O", 0.9064, 0.5103, 0.9033], ["Hf", 0.5772, 0.6249, 0.7658], ["O", 0.8113, 0.6785, 0.6773], ["O", 0.198, 0.2761, 0.7251], ["Hf", 0.4495, 0.7924, 0.8069], ["Hf", 0.7049, 0.6759, 0.9349], ["O", 0.4869, 0.4817, 0.6775], ["Hf", 0.0646, 0.6907, 0.8236], ["O", 0.2443, 0.2536, 0.8412], ["Hf", 0.3247, 0.4728, 0.7055], ["Hf", 0.7253, 0.2197, 0.7072], ["Hf", 0.5302, 0.2967, 0.8133], ["Hf", 0.5063, 0.8276, 0.9372], ["O", 0.6319, 0.7855, 0.7998], ["O", 0.4115, 0.1446, 0.8503], ["O", 0.0231, 0.694, 0.7339], ["Hf", 0.0432, 0.1786, 0.8119], ["O", 0.757, 0.8969, 0.8542], ["O", 0.4809, 0.6286, 0.8527], ["O", 0.4008, 0.7442, 0.898], ["O", 0.4551, 0.9678, 0.9567], ["O", 0.1827, 0.5287, 0.7336], ["O", 0.3509, 0.2963, 0.9028], ["Hf", 0.1416, 0.1572, 0.9322], ["Hf", 0.8546, 0.5688, 0.7572], ["O", 0.6823, 0.3377, 0.6735], ["O", 0.4646, 0.6506, 0.7289], ["Hf", 0.8181, 0.3243, 0.9323], ["O", 0.2359, 0.6899, 0.8021], ["O", 0.3395, 0.8618, 0.7297], ["Hf", 0.3568, 0.0422, 0.7006], ["O", 0.6617, 0.813, 0.9611], ["O", 0.9958, 0.0911, 0.8986], ["O", 0.8224, 0.1868, 0.9585], ["O", 0.6277, 0.2612, 0.9033], ["O", 0.0216, 0.0115, 0.9596], ["Hf", 0.8113, 0.8241, 0.7039], ["O", 0.5423, 0.5013, 0.9579], ["Hf", 0.1816, 0.505, 0.7792], ["O", 0.0251, 0.538, 0.6768], ["O", 0.0316, 0.0065, 0.8355], ["O", 0.8895, 0.7054, 0.8419], ["Hf", 0.5152, 0.3341, 0.9306]]}, "structure_after_r2scan": {"lattice_angstrom": [[9.567, 5.524, 0.0], [-9.567, 5.524, 0.0], [0.0, 0.0, 44.167]], "sites_fractional": [["Ga", 0.0018, 0.5044, 0.6362], ["Ga", 0.1712, 0.8363, 0.6363], ["Ga", 0.9981, 0.9993, 0.6348], ["Ga", 0.1664, 0.338, 0.6329], ["Ga", 0.3333, 0.6686, 0.6379], ["Ga", 0.3331, 0.1693, 0.6334], ["Ga", 0.5002, 0.5002, 0.6352], ["Ga", 0.6664, 0.8346, 0.636], ["Ga", 0.5034, 0.0025, 0.6365], ["Ga", 0.6692, 0.3352, 0.6324], ["Ga", 0.8339, 0.6686, 0.6361], ["Ga", 0.8343, 0.1695, 0.6337], ["N", 0.1709, 0.6702, 0.6212], ["N", 0.3372, 0.0019, 0.6208], ["N", 0.164, 0.1679, 0.6204], ["N", 0.3359, 0.505, 0.6211], ["N", 0.4998, 0.834, 0.6223], ["N", 0.5012, 0.336, 0.6199], ["N", 0.6659, 0.6686, 0.6212], ["N", 0.8311, 0.9997, 0.6205], ["N", 0.6665, 0.166, 0.6201], ["N", 0.8364, 0.5049, 0.6205], ["N", 0.0033, 0.8349, 0.6216], ["N", 0.9994, 0.3377, 0.6199], ["Ga", 0.1677, 0.6673, 0.5772], ["Ga", 0.334, 0.9996, 0.5768], ["Ga", 0.1659, 0.1665, 0.5763], ["Ga", 0.3343, 0.5018, 0.5767], ["Ga", 0.4996, 0.8332, 0.5774], ["Ga", 0.5001, 0.334, 0.5761], ["Ga", 0.6667, 0.667, 0.5769], ["Ga", 0.8327, 0.9996, 0.5765], ["Ga", 0.6661, 0.1658, 0.5762], ["Ga", 0.8348, 0.5016, 0.5766], ["Ga", 0.0008, 0.8332, 0.5771], ["Ga", 0.9997, 0.3345, 0.5762], ["N", 0.0, 0.5, 0.562], ["N", 0.1667, 0.8333, 0.562], ["N", 0.0, 0.0, 0.562], ["N", 0.1667, 0.3333, 0.562], ["N", 0.3333, 0.6667, 0.562], ["N", 0.3333, 0.1667, 0.562], ["N", 0.5, 0.5, 0.562], ["N", 0.6667, 0.8333, 0.562], ["N", 0.5, 0.0, 0.562], ["N", 0.6667, 0.3333, 0.562], ["N", 0.8333, 0.6667, 0.562], ["N", 0.8333, 0.1667, 0.562], ["Ga", 0.0, 0.5, 0.5177], ["Ga", 0.1667, 0.8333, 0.5177], ["Ga", 0.0, 0.0, 0.5177], ["Ga", 0.1667, 0.3333, 0.5177], ["Ga", 0.3333, 0.6667, 0.5177], ["Ga", 0.3333, 0.1667, 0.5177], ["Ga", 0.5, 0.5, 0.5177], ["Ga", 0.6667, 0.8333, 0.5177], ["Ga", 0.5, 0.0, 0.5177], ["Ga", 0.6667, 0.3333, 0.5177], ["Ga", 0.8333, 0.6667, 0.5177], ["Ga", 0.8333, 0.1667, 0.5177], ["N", 0.1667, 0.6667, 0.5032], ["N", 0.3333, 1.0, 0.5032], ["N", 0.1667, 0.1667, 0.5032], ["N", 0.3333, 0.5, 0.5032], ["N", 0.5, 0.8333, 0.5032], ["N", 0.5, 0.3333, 0.5032], ["N", 0.6667, 0.6667, 0.5032], ["N", 0.8333, 1.0, 0.5032], ["N", 0.6667, 0.1667, 0.5032], ["N", 0.8333, 0.5, 0.5032], ["N", 0.0, 0.8333, 0.5032], ["N", 1.0, 0.3333, 0.5032], ["Ga", 0.1667, 0.6667, 0.4589], ["Ga", 0.3333, 1.0, 0.4589], ["Ga", 0.1667, 0.1667, 0.4589], ["Ga", 0.3333, 0.5, 0.4589], ["Ga", 0.5, 0.8333, 0.4589], ["Ga", 0.5, 0.3333, 0.4589], ["Ga", 0.6667, 0.6667, 0.4589], ["Ga", 0.8333, 1.0, 0.4589], ["Ga", 0.6667, 0.1667, 0.4589], ["Ga", 0.8333, 0.5, 0.4589], ["Ga", 0.0, 0.8333, 0.4589], ["Ga", 1.0, 0.3333, 0.4589], ["N", 0.0, 0.5, 0.4444], ["N", 0.1667, 0.8333, 0.4444], ["N", 0.0, 0.0, 0.4444], ["N", 0.1667, 0.3333, 0.4444], ["N", 0.3333, 0.6667, 0.4444], ["N", 0.3333, 0.1667, 0.4444], ["N", 0.5, 0.5, 0.4444], ["N", 0.6667, 0.8333, 0.4444], ["N", 0.5, 0.0, 0.4444], ["N", 0.6667, 0.3333, 0.4444], ["N", 0.8333, 0.6667, 0.4444], ["N", 0.8333, 0.1667, 0.4444], ["Ga", 0.0, 0.5, 0.4], ["Ga", 0.1667, 0.8333, 0.4], ["Ga", 0.0, 0.0, 0.4], ["Ga", 0.1667, 0.3333, 0.4], ["Ga", 0.3333, 0.6667, 0.4], ["Ga", 0.3333, 0.1667, 0.4], ["Ga", 0.5, 0.5, 0.4], ["Ga", 0.6667, 0.8333, 0.4], ["Ga", 0.5, 0.0, 0.4], ["Ga", 0.6667, 0.3333, 0.4], ["Ga", 0.8333, 0.6667, 0.4], ["Ga", 0.8333, 0.1667, 0.4], ["N", 0.1667, 0.6667, 0.3856], ["N", 0.3333, 1.0, 0.3856], ["N", 0.1667, 0.1667, 0.3856], ["N", 0.3333, 0.5, 0.3856], ["N", 0.5, 0.8333, 0.3856], ["N", 0.5, 0.3333, 0.3856], ["N", 0.6667, 0.6667, 0.3856], ["N", 0.8333, 1.0, 0.3856], ["N", 0.6667, 0.1667, 0.3856], ["N", 0.8333, 0.5, 0.3856], ["N", 0.0, 0.8333, 0.3856], ["N", 1.0, 0.3333, 0.3856], ["H", 0.3333, 1.0, 0.3625], ["H", 0.1667, 0.1667, 0.3625], ["H", 0.3333, 0.5, 0.3625], ["H", 0.5, 0.8333, 0.3625], ["H", 0.6667, 0.6667, 0.3625], ["H", 0.6667, 0.1667, 0.3625], ["H", 0.8333, 0.5, 0.3625], ["H", 0.0, 0.8333, 0.3625], ["H", 1.0, 0.3333, 0.3625], ["Ga", 0.9974, 0.4976, 0.9988], ["Ga", 0.162, 0.83, 0.0019], ["Ga", 0.0006, 0.9989, 0.0001], ["Ga", 0.1675, 0.331, 0.9981], ["Ga", 0.3342, 0.6642, 0.9997], ["Ga", 0.33, 0.1621, 0.9993], ["Ga", 0.5011, 0.4983, 0.9996], ["Ga", 0.6678, 0.8318, 0.0022], ["Ga", 0.4942, 0.996, 0.9992], ["Ga", 0.6652, 0.3303, 0.0011], ["Ga", 0.8358, 0.6644, 0.0033], ["Ga", 0.8321, 0.1654, 0.9991], ["N", 0.1653, 0.6629, 0.0137], ["N", 0.3305, 0.9977, 0.0144], ["N", 0.1681, 0.1657, 0.0147], ["N", 0.3346, 0.4977, 0.0137], ["N", 0.5001, 0.8336, 0.0148], ["N", 0.4967, 0.329, 0.0139], ["N", 0.6667, 0.6634, 0.0153], ["N", 0.8343, 0.0007, 0.0143], ["N", 0.662, 0.1615, 0.0142], ["N", 0.8321, 0.4954, 0.0154], ["N", 0.9989, 0.8331, 0.0161], ["N", 0.0012, 0.3333, 0.0133], ["Ga", 0.1663, 0.6655, 0.0584], ["Ga", 0.3335, 0.0004, 0.0587], ["Ga", 0.1672, 0.167, 0.0585], ["Ga", 0.3332, 0.4993, 0.0581], ["Ga", 0.4998, 0.8338, 0.0588], ["Ga", 0.4991, 0.3326, 0.0585], ["Ga", 0.6662, 0.6659, 0.0593], ["Ga", 0.8341, 0.0008, 0.0586], ["Ga", 0.6659, 0.1654, 0.0584], ["Ga", 0.8336, 0.499, 0.0592], ["Ga", 0.0001, 0.8342, 0.0596], ["Ga", 0.0007, 0.3336, 0.0579], ["N", 0.0, 0.5, 0.0733], ["N", 0.1667, 0.8333, 0.0733], ["N", 0.0, 0.0, 0.0733], ["N", 0.1667, 0.3333, 0.0733], ["N", 0.3333, 0.6667, 0.0733], ["N", 0.3333, 0.1667, 0.0733], ["N", 0.5, 0.5, 0.0733], ["N", 0.6667, 0.8333, 0.0733], ["N", 0.5, 0.0, 0.0733], ["N", 0.6667, 0.3333, 0.0733], ["N", 0.8333, 0.6667, 0.0733], ["N", 0.8333, 0.1667, 0.0733], ["Ga", 0.0, 0.5, 0.1176], ["Ga", 0.1667, 0.8333, 0.1176], ["Ga", 0.0, 0.0, 0.1176], ["Ga", 0.1667, 0.3333, 0.1176], ["Ga", 0.3333, 0.6667, 0.1176], ["Ga", 0.3333, 0.1667, 0.1176], ["Ga", 0.5, 0.5, 0.1176], ["Ga", 0.6667, 0.8333, 0.1176], ["Ga", 0.5, 0.0, 0.1176], ["Ga", 0.6667, 0.3333, 0.1176], ["Ga", 0.8333, 0.6667, 0.1176], ["Ga", 0.8333, 0.1667, 0.1176], ["N", 0.1667, 0.6667, 0.1321], ["N", 0.3333, 1.0, 0.1321], ["N", 0.1667, 0.1667, 0.1321], ["N", 0.3333, 0.5, 0.1321], ["N", 0.5, 0.8333, 0.1321], ["N", 0.5, 0.3333, 0.1321], ["N", 0.6667, 0.6667, 0.1321], ["N", 0.8333, 1.0, 0.1321], ["N", 0.6667, 0.1667, 0.1321], ["N", 0.8333, 0.5, 0.1321], ["N", 0.0, 0.8333, 0.1321], ["N", 1.0, 0.3333, 0.1321], ["Ga", 0.1667, 0.6667, 0.1764], ["Ga", 0.3333, 1.0, 0.1764], ["Ga", 0.1667, 0.1667, 0.1764], ["Ga", 0.3333, 0.5, 0.1764], ["Ga", 0.5, 0.8333, 0.1764], ["Ga", 0.5, 0.3333, 0.1764], ["Ga", 0.6667, 0.6667, 0.1764], ["Ga", 0.8333, 1.0, 0.1764], ["Ga", 0.6667, 0.1667, 0.1764], ["Ga", 0.8333, 0.5, 0.1764], ["Ga", 0.0, 0.8333, 0.1764], ["Ga", 1.0, 0.3333, 0.1764], ["N", 0.0, 0.5, 0.1909], ["N", 0.1667, 0.8333, 0.1909], ["N", 0.0, 0.0, 0.1909], ["N", 0.1667, 0.3333, 0.1909], ["N", 0.3333, 0.6667, 0.1909], ["N", 0.3333, 0.1667, 0.1909], ["N", 0.5, 0.5, 0.1909], ["N", 0.6667, 0.8333, 0.1909], ["N", 0.5, 0.0, 0.1909], ["N", 0.6667, 0.3333, 0.1909], ["N", 0.8333, 0.6667, 0.1909], ["N", 0.8333, 0.1667, 0.1909], ["Ga", 0.0, 0.5, 0.2352], ["Ga", 0.1667, 0.8333, 0.2352], ["Ga", 0.0, 0.0, 0.2352], ["Ga", 0.1667, 0.3333, 0.2352], ["Ga", 0.3333, 0.6667, 0.2352], ["Ga", 0.3333, 0.1667, 0.2352], ["Ga", 0.5, 0.5, 0.2352], ["Ga", 0.6667, 0.8333, 0.2352], ["Ga", 0.5, 0.0, 0.2352], ["Ga", 0.6667, 0.3333, 0.2352], ["Ga", 0.8333, 0.6667, 0.2352], ["Ga", 0.8333, 0.1667, 0.2352], ["N", 0.1667, 0.6667, 0.2497], ["N", 0.3333, 1.0, 0.2497], ["N", 0.1667, 0.1667, 0.2497], ["N", 0.3333, 0.5, 0.2497], ["N", 0.5, 0.8333, 0.2497], ["N", 0.5, 0.3333, 0.2497], ["N", 0.6667, 0.6667, 0.2497], ["N", 0.8333, 1.0, 0.2497], ["N", 0.6667, 0.1667, 0.2497], ["N", 0.8333, 0.5, 0.2497], ["N", 0.0, 0.8333, 0.2497], ["N", 1.0, 0.3333, 0.2497], ["H", 0.3333, 1.0, 0.2728], ["H", 0.1667, 0.1667, 0.2728], ["H", 0.3333, 0.5, 0.2728], ["H", 0.5, 0.8333, 0.2728], ["H", 0.6667, 0.6667, 0.2728], ["H", 0.6667, 0.1667, 0.2728], ["H", 0.8333, 0.5, 0.2728], ["H", 0.0, 0.8333, 0.2728], ["H", 1.0, 0.3333, 0.2728], ["O", 0.5164, 0.0056, 0.6798], ["O", 0.3888, 0.9684, 0.8997], ["O", 0.9335, 0.0102, 0.7297], ["O", 0.3397, 0.6682, 0.6814], ["O", 0.1024, 0.8293, 0.7925], ["Hf", 0.0147, 0.1792, 0.7001], ["O", 0.8514, 0.6686, 0.9615], ["O", 0.6893, 0.8389, 0.74], ["O", 0.1855, 0.0133, 0.9067], ["O", 0.8707, 0.7078, 0.9061], ["O", 0.2579, 0.0629, 0.7378], ["O", 0.6493, 0.0348, 0.7324], ["O", 0.1846, 0.2921, 0.7809], ["O", 0.4466, 0.9366, 0.7862], ["O", 0.1463, 0.6175, 0.8593], ["O", 0.3501, 0.1404, 0.7885], ["Ti", 0.5626, 0.7871, 0.8705], ["Hf", 0.5209, 0.8407, 0.712], ["Ti", 0.2777, 0.9532, 0.9336], ["O", 0.5316, 0.2092, 0.719], ["O", 0.3618, 0.6762, 0.959], ["O", 0.2075, 0.4213, 0.8804], ["O", 0.158, 0.756, 0.9115], ["Hf", 0.7779, 0.5389, 0.8717], ["O", 0.5823, 0.428, 0.8485], ["Hf", 0.2793, 0.9406, 0.7699], ["O", 0.8907, 0.2601, 0.8968], ["O", 0.187, 0.8616, 0.8515], ["Hf", 0.0324, 0.401, 0.8662], ["O", 0.9735, 0.5195, 0.7868], ["Hf", 0.5506, 0.0996, 0.8715], ["O", 0.9026, 0.9898, 0.7876], ["O", 0.7067, 0.6052, 0.7305], ["O", 0.6246, 0.503, 0.905], ["O", 0.8868, 0.4599, 0.8455], ["O", 0.2025, 0.847, 0.6781], ["O", 0.4439, 0.404, 0.7329], ["Hf", 0.6062, 0.4179, 0.7052], ["O", 0.334, 0.1484, 0.9547], ["O", 0.8995, 0.2199, 0.7301], ["O", 0.1427, 0.8265, 0.9602], ["Ti", 0.8147, 0.045, 0.7533], ["O", 0.6617, 0.8365, 0.6798], ["Hf", 0.1974, 0.0473, 0.8607], ["Ti", 0.9812, 0.6604, 0.9319], ["O", 0.8448, 0.1817, 0.6754], ["O", 0.622, 0.7552, 0.9069], ["O", 0.462, 0.8718, 0.8488], ["O", 0.7791, 0.4087, 0.7271], ["Ti", 0.8445, 0.0705, 0.8799], ["O", 0.0703, 0.3872, 0.8192], ["O", 0.6593, 0.3256, 0.959], ["Hf", 0.151, 0.6692, 0.7056], ["Ti", 0.3129, 0.2576, 0.7587], ["Hf", 0.8312, 0.3208, 0.8088], ["O", 0.9134, 0.1853, 0.8465], ["O", 0.8666, 0.1851, 0.7865], ["Ti", 0.2704, 0.779, 0.879], ["O", 0.1775, 0.3129, 0.9575], ["O", 0.3283, 0.1595, 0.6742], ["O", 0.4765, 0.4097, 0.7867], ["Hf", 0.3693, 0.4096, 0.8663], ["O", 0.9664, 0.4994, 0.9567], ["O", 0.6554, 0.0047, 0.8924], ["O", 0.9669, 0.9951, 0.6763], ["O", 0.3803, 0.5904, 0.7839], ["O", 0.1627, 0.3485, 0.6745], ["O", 0.6532, 0.2011, 0.8334], ["O", 0.7753, 0.6688, 0.7846], ["O", 0.7011, 0.3674, 0.7876], ["Hf", 0.8266, 0.8276, 0.816], ["O", 0.9009, 0.5033, 0.9036], ["Hf", 0.5719, 0.6179, 0.7658], ["O", 0.8137, 0.6807, 0.6769], ["O", 0.1966, 0.272, 0.7252], ["Hf", 0.4414, 0.7815, 0.807], ["Hf", 0.7012, 0.6706, 0.9347], ["O", 0.4859, 0.4787, 0.6774], ["Hf", 0.059, 0.6835, 0.8239], ["O", 0.2387, 0.2454, 0.8414], ["Hf", 0.3233, 0.4692, 0.7056], ["Hf", 0.7246, 0.2173, 0.7071], ["Hf", 0.5235, 0.2884, 0.8134], ["Hf", 0.5045, 0.825, 0.9366], ["O", 0.6253, 0.778, 0.7995], ["O", 0.4037, 0.135, 0.8507], ["O", 0.0217, 0.6902, 0.7341], ["Hf", 0.0365, 0.1702, 0.8122], ["O", 0.7502, 0.8901, 0.8541], ["O", 0.4737, 0.6209, 0.852], ["O", 0.3964, 0.7377, 0.898], ["O", 0.4535, 0.965, 0.9568], ["O", 0.1813, 0.5256, 0.7338], ["O", 0.3468, 0.2916, 0.903], ["Hf", 0.1395, 0.1545, 0.932], ["Hf", 0.8523, 0.5651, 0.7572], ["O", 0.6795, 0.3345, 0.6735], ["O", 0.4641, 0.6468, 0.7286], ["Hf", 0.8141, 0.3195, 0.9325], ["O", 0.2287, 0.6787, 0.8024], ["O", 0.3374, 0.8575, 0.7292], ["Hf", 0.3558, 0.0378, 0.7006], ["O", 0.6607, 0.812, 0.9605], ["O", 0.9963, 0.0882, 0.8976], ["O", 0.8213, 0.1827, 0.9585], ["O", 0.622, 0.2546, 0.9031], ["O", 0.0193, 0.0093, 0.9593], ["Hf", 0.8105, 0.8214, 0.704], ["O", 0.5393, 0.4969, 0.9579], ["Hf", 0.1749, 0.4961, 0.7793], ["O", 0.0251, 0.5359, 0.6766], ["O", 0.0258, 0.9975, 0.835], ["O", 0.882, 0.6955, 0.8415], ["Hf", 0.5119, 0.3291, 0.9305]]}, "definitions": "The barrier for holes is the channel's valence edge less the insulator's, and that for electrons is the insulator's conduction edge less the channel's. By our own rule, the glass's valence edge passes over one filled level for every 20 anions, which in oxides usually puts it 0.2 to 0.7 eV under the highest, and with nitrogen can put it further. Its conduction edge passes over up to as many empty levels that are spread over fewer than ten atoms.", "run_times": ["r²SCAN and HSE06 on the channel's crystal (4 atoms): 11 s on 16 vCPUs (Intel Xeon).", "melt, quench and vibrations of the glass with PET-MAD, 6 runs (105 atoms): 1,038 to 2,885 s each on 4 vCPUs (AMD EPYC, Intel Xeon).", "r²SCAN relaxation of the glass in the DFT code, 6 runs (105 atoms): 262 to 854 s each on 16 vCPUs (AMD EPYC, Intel Xeon).", "levels of the glass in the DFT code, once with HSE06 and twice with dielectric-dependent PBE0, 6 runs (105 atoms): 416 to 771 s each on 16 vCPUs (AMD EPYC, Intel Xeon).", "melt and quench of the insulator on the channel with PET-MAD, 10 runs (282 atoms): 707 to 2,225 s each on 16 vCPUs (AMD EPYC, Intel Xeon).", "r²SCAN relaxation of the stack in the DFT code, 10 runs (372 atoms): 356 to 1,303 s each on 16 vCPUs (AMD EPYC, Intel Xeon)."]}